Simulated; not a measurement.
{"subject": "Segregation of B as an interstitial to the Σ9 (221)[1-10] symmetric tilt boundary of CoSi2 (fluorite)", "series": ["Guests as interstitials at the Σ9 (221)[1-10] symmetric tilt boundary of CoSi2 (fluorite), in which the guest changes", "B as an interstitial at the grain boundaries of CoSi2 (fluorite), in which the boundary changes"], "method": "Plane-wave PAW r²SCAN, at a cutoff of 510 eV, with no spin–orbit coupling, zero-point energy or entropy. The periodic cell has 252 sites and one guest for every 1.27 nm² of the boundary, 11.3 Å from its images. Its size is fixed, and its second boundary, whose atoms are held, is 12.5 Å away. The learned potential PET-MAD proposed forms at the boundary from 63 starts. r²SCAN relaxed 7 of those forms, mostly the likeliest to be lowest. The perfect crystal, in a cell of 96 sites, was searched likewise. The potential also started the guest on the host's sites, with that atom pushed into a hole or onto the face, and in further holes. Forms that DFT found lower from those are included. Throughout, the perfect crystal included, the guest is an added atom. It may prefer another sort of site, which isn't compared here. A guest beside a vacancy wasn't tried, and a large one may lie lower there. Relaxations ran to 0.015 eV/Å, looser than the program's default, on 4 k-points with a Gaussian smearing of 0.25 eV. Each energy is a single point on 20 k-points, at a smearing of 0.15 eV, with a search for lower electronic states, extrapolated to no smearing. In those the program solves a few k-points and interpolates to the rest, which isn't its default, and the search's trials take a coarser mesh. The other cells' meshes are about as dense. The other methods are such single points on r²SCAN's lowest structures, scaled to their own volume of CoSi2: PBEsol (390 eV, lengths × 0.9993) and RPBE (390 eV, lengths × 1.0144). Neighbours are an element's atoms up to 1.25 times as far as its nearest. A segregation energy is a form's energy less that of the guest's lowest form in the perfect crystal, so a negative one means that the boundary binds it. Whether the guest would dissolve or precipitate isn't tested.", "known_errors": "In our tests on 6 cases in conducting compounds, twice the area moved the lowest segregation energy by 0.03 eV on average (3% of the mean size, and at most 0.05 eV), and the change in the work of separation by 0.02 eV on average (2% of the mean size, and at most 0.03 eV). Harder searches on other potentials found a form over 0.05 eV lower, in the bulk or at the boundary, in 1 of 20 random cases, and on the faces in 1 of 20. The wider cells were of NiAl, RuAl and TiN, the searches were in those, ZrN and TaN, and neither had a silicide or an antisite. An added guest in a conducting compound has many forms. ", "lab_check": "Too few measurements could be compared to pass or fail our segregation energies in conducting compounds. Against the only one, a loosely measured free energy in NiAl, r²SCAN bound the guest too strongly, by 438% of the measured size.", "clean_boundary": {"method": "r²SCAN", "crystal": "fluorite", "sigma": 9, "disorientation_deg": 38.94, "energy_J_m2": 0.974, "excess_volume_A": 0.09, "work_of_separation_J_m2": 2.75, "roomiest_hole_radius_A": 2.41, "roomiest_hole_radius_in_the_bulk_A": 2.3, "repeat_in_coincidence_cells": 1, "found_by": "A search of 718 trials on interatomic potentials, ranked by the learned PET-MAD, varied the grains' slide, the boundary's number of atoms and its repeat, at the crystal's composition. r²SCAN relaxed the lowest candidates, and this is the lowest of those that ended soundly, or the simplest that ties with it. Another form lies within 3% of its energy."}, "doubts": ["Some of these results are doubtful; see the notes after them."], "in_the_perfect_crystal": [{"form": "on a site of Co, whose atom it has pushed into a hole", "r²SCAN": {"site_without_the_guest": {"neighbours": "8 Si at a mean 2.30 Å", "Voronoi_volume_A3": 10.6}, "guest_to_the_pushed_atom_A": 4.66, "guest_to_neighbours_A": {"Si": [2.19, 2.24, 2.27, 2.28, 2.28, 2.32, 2.32, 2.32]}, "guest_Voronoi_volume_A3": 10.2, "largest_move_of_the_host_but_for_the_pushed_atom_A": 0.17, "guest_Bader_charge_e": -1.62}}, {"form": "interstitial", "r²SCAN": {"nearest_site_of_the_clean_cell_A": 1.35, "guest_to_neighbours_A": {"Si": [1.87, 2.27, 2.27, 2.27], "Co": [2.05, 2.05, 2.05]}, "guest_Voronoi_volume_A3": 9.2, "largest_move_of_the_host_A": 0.52, "guest_Bader_charge_e": -0.97, "above_the_lowest_eV": 1.61}}], "at_the_boundary": [{"form": "on a site of Co, whose atom it has pushed into a hole, 1.4 Å from the plane", "such_places_per_nm2": 4.72, "r²SCAN": {"site_without_the_guest": {"neighbours": "8 Si at a mean 2.31 Å", "Voronoi_volume_A3": 10.7}, "guest_to_the_pushed_atom_A": 4.57, "guest_to_neighbours_A": {"Si": [2.14, 2.14, 2.17, 2.21, 2.22, 2.23, 2.24]}, "guest_Voronoi_volume_A3": 10.1, "largest_move_of_the_host_but_for_the_pushed_atom_A": 0.26, "guest_Bader_charge_e": -1.95, "segregation_energy_eV": -0.01}}, {"form": "interstitial, 0.9 Å from the plane", "such_places_per_nm2": 4.72, "r²SCAN": {"nearest_site_of_the_clean_cell_A": 1.27, "guest_to_neighbours_A": {"Co": [1.86, 1.9], "Si": [2.22, 2.22, 2.22, 2.28, 2.28]}, "guest_Voronoi_volume_A3": 10.7, "largest_move_of_the_host_A": 0.59, "guest_Bader_charge_e": -0.53, "segregation_energy_eV": 0.17}}, {"form": "interstitial, 0.2 Å from the plane", "such_places_per_nm2": 9.44, "r²SCAN": {"nearest_site_of_the_clean_cell_A": 1.39, "guest_to_neighbours_A": {"Co": [1.92, 2.08, 2.1], "Si": [2.0, 2.11, 2.24]}, "guest_Voronoi_volume_A3": 10.2, "largest_move_of_the_host_A": 0.68, "guest_Bader_charge_e": -0.93, "segregation_energy_eV": 0.32}}, {"form": "interstitial, 1.6 Å from the plane", "such_places_per_nm2": 4.72, "r²SCAN": {"nearest_site_of_the_clean_cell_A": 1.23, "guest_to_neighbours_A": {"Si": [1.93, 2.21, 2.26, 2.27], "Co": [2.0, 2.0, 2.0]}, "guest_Voronoi_volume_A3": 9.2, "largest_move_of_the_host_A": 0.71, "guest_Bader_charge_e": -0.9, "segregation_energy_eV": 0.46}}, {"form": "on a site of Si, whose atom it has pushed into a hole, 1.1 Å from the plane", "such_places_per_nm2": 4.72, "r²SCAN": {"site_without_the_guest": {"neighbours": "4 Co at a mean 2.22 Å and 5 Si at a mean 2.61 Å", "Voronoi_volume_A3": 12.9}, "guest_to_the_pushed_atom_A": 2.36, "guest_off_that_site_A": 0.44, "guest_to_neighbours_A": {"Co": [2.01, 2.02, 2.05, 2.11], "Si": [2.2, 2.36, 2.47, 2.54]}, "guest_Voronoi_volume_A3": 9.9, "largest_move_of_the_host_but_for_the_pushed_atom_A": 0.56, "guest_Bader_charge_e": -0.38, "segregation_energy_eV": 0.65}}, {"form": "interstitial, 0.2 Å from the plane", "such_places_per_nm2": 4.72, "r²SCAN": {"nearest_site_of_the_clean_cell_A": 1.37, "guest_to_neighbours_A": {"Co": [1.86], "Si": [1.91, 2.02, 2.09]}, "guest_Voronoi_volume_A3": 12.0, "largest_move_of_the_host_A": 0.58, "guest_Bader_charge_e": -1.67, "segregation_energy_eV": 0.71}}], "lowest_form": {"segregation_energy_eV": {"r²SCAN": -0.01, "PBEsol": -0.01, "RPBE": -0.07}, "agreement": "In RPBE the boundary binds the guest. In r²SCAN and PBEsol the value is within 0.05 eV of zero. They span 0.06 eV, or 86% of the largest."}, "cohesion": {"method": "The cell is parted at the weakest cut that was found for the clean boundary (others may be as weak) by 13 Å of vacuum, with a dipole correction, and relaxed. The change in the work of separation is the guest's energy on the faces less that in its lowest form at the boundary (Rice and Wang's measure), so a positive one strengthens it and a negative one embrittles it. This is ideal brittle parting, with no plasticity, and it matters only as far as the guest gathers there. r²SCAN relaxed 6 of the potential's forms on the faces.", "lab_check": "Too few measurements could be compared to pass or fail our changes to cohesion in conducting compounds. r²SCAN had the right sign for 0 of 2 guests that mechanical tests find to strengthen NiAl's boundaries, or for 2 of 2 with the guest left where the cut finds it. No other compound was checked.", "doubts": ["Some of these results are doubtful; see the notes after them."], "with_the_guest_in_its_lowest_form_on_or_just_under_either_face": {"form": "added, 0.5 Å beneath the outermost plane of a face that ends in Co and Si, though open to the vacuum, on a site of Co, whose atom it has pushed out", "r²SCAN": {"site_without_the_guest": {"neighbours": "6 Si at a mean 2.29 Å"}, "guest_to_the_pushed_atom_A": 4.55, "guest_to_neighbours_A": {"Si": [2.13, 2.19, 2.19, 2.2, 2.2, 2.26]}, "largest_move_of_the_host_but_for_the_pushed_atom_A": 0.16, "guest_Bader_charge_e": -1.69, "change_in_work_function_eV": -0.03, "segregation_energy_eV": -0.97}, "change_in_work_of_separation_eV_per_guest": {"r²SCAN": -0.95, "PBEsol": -0.88, "RPBE": -0.81}, "at_this_coverage": {"r²SCAN": {"J_m2": -0.12, "percent_of_the_clean_work": -4.4}}, "agreement": "The methods agree on the sign. In r²SCAN, PBEsol and RPBE it lowers the work of separation of the boundary. They span 0.14 eV, or 15% of the largest."}, "with_the_guest_left_where_that_cut_finds_it": {"form": "added, 1.1 Å beneath the outermost plane of a face that ends in Co and Si, though open to the vacuum, on a site of Co, whose atom it has pushed out", "r²SCAN": {"site_without_the_guest": {"neighbours": "7 Si at a mean 2.28 Å"}, "guest_to_the_pushed_atom_A": 4.66, "guest_to_neighbours_A": {"Si": [2.19, 2.2, 2.21, 2.25, 2.25, 2.29, 2.38]}, "largest_move_of_the_host_but_for_the_pushed_atom_A": 0.18, "guest_Bader_charge_e": -1.5, "change_in_work_function_eV": -0.06, "segregation_energy_eV": -0.32}, "change_in_work_of_separation_eV_per_guest": {"r²SCAN": -0.3, "PBEsol": -0.31, "RPBE": -0.23}, "at_this_coverage": {"r²SCAN": {"J_m2": -0.04, "percent_of_the_clean_work": -1.4}}, "agreement": "The methods agree on the sign. In r²SCAN, PBEsol and RPBE it lowers the work of this parting, which isn't the easiest. They span 0.08 eV, or 26% of the largest."}, "notes_on_the_results": {"doubts": ["In a form that counts on the faces, the pushed Co atom lies 4.5 Å from the guest. So they're nearly two separate defects, which may gain more by parting further than was allowed.", "In a form that counts on the faces, the pushed Co atom lies 4.7 Å from the guest. So they're nearly two separate defects, which may gain more by parting further than was allowed."]}}, "structure": {"about": "The lowest form at the boundary, relaxed in r²SCAN, in Å, from the guest outwards. The boundary is normal to z.", "cell": [[11.276, 0.0, 0.0], [0.0, 11.276, 0.0], [0.0, 0.0, 24.979]], "atoms": "B 0.00 0.00 0.00; Si -1.74 -1.13 0.54; Si 1.79 1.15 -0.29; Si 0.02 0.61 -2.08; Si 0.03 1.76 1.34; Si 1.83 -1.14 0.52; Si 0.02 -1.91 -1.16; Si -1.87 1.20 -0.30; Si 0.02 -1.34 2.65; Co 0.02 -1.30 -3.29; Co -1.86 1.81 -2.45; Co 1.93 1.83 -2.42; Co -1.85 2.97 1.04; Co -1.83 -3.11 -0.55; Co 1.92 2.99 0.97; Co -3.67 -0.04 0.26; Co 1.87 -3.14 -0.55; Co 3.72 0.05 0.21; Si 0.02 1.16 3.58; Co -1.82 -2.52 2.19; Co 1.87 -2.51 2.19; Si 0.03 -3.77 1.84; Si 0.01 3.10 -2.89; Si -1.88 -0.06 -3.80; Si 1.91 -0.05 -3.80; Si -1.87 -2.56 -2.85; Si 1.90 -2.57 -2.85; Si -1.87 3.70 -1.10; Si -3.76 0.59 -2.02; Si 1.81 3.75 -1.13; Si 3.78 0.51 -2.08; Si -3.75 -1.90 -1.13; Si 3.77 -1.90 -1.13; Si 0.01 4.35 0.81; Si 0.01 -4.44 -0.39; Si -3.82 1.91 1.39; Si 3.81 1.86 1.56; Co 3.78 2.46 -0.73; Si -3.74 -1.24 2.42; Si 3.78 -1.21 2.42; Co 0.02 -0.71 4.80; Co 1.94 2.42 3.76; Co -1.87 2.44 3.82; Si -1.86 -1.97 4.38; Co -3.76 -1.30 -3.29; Co -0.02 4.96 -1.48; Si 1.90 -1.97 4.39; Co 3.77 -1.35 -3.31; Si -3.72 1.17 3.61; Si 3.78 1.14 3.72; Si 1.90 4.41 2.67; Si -1.86 4.41 2.69; Si 0.01 -0.67 -5.52; Si -1.86 0.55 5.21; Si 1.88 0.54 5.21; Si -3.72 -3.72 1.87; Si -1.87 2.45 -4.66; Si 1.89 2.45 -4.66; Si 3.76 -3.72 1.86; Si 0.02 -3.19 -4.61; Si -3.74 3.09 -2.88; Si -5.54 1.15 -0.25; Si 0.03 3.69 4.33; Si -1.86 -5.02 -1.97; Si 3.76 3.12 -3.00; Si 1.88 -5.05 -1.96; Si -3.73 -4.39 -0.38; Si 5.64 -1.16 0.53; Si -3.72 4.38 0.80; Si 3.75 -4.44 -0.38; Si 3.73 4.50 0.87; Si -1.86 -4.44 3.46; Si 1.89 -4.43 3.47; Co -3.73 -0.72 4.71; Co 3.78 -0.75 4.75; Co 0.03 5.57 2.94; Co 0.01 3.70 -5.11; Co -1.87 0.59 -6.00; Co 1.89 0.59 -6.00; Co 3.76 4.90 -1.46; Co -1.87 -4.44 -4.17; Co 5.61 1.85 -2.42; Co 1.89 -4.46 -4.15; Co -3.70 4.99 -1.48; Co 5.58 3.09 0.95; Co 5.63 -3.17 -0.55; Co -5.63 -2.55 2.20; Si 0.01 -2.59 6.14; Si -3.75 -0.67 -5.51; Si 0.00 5.56 -3.75; Si 3.77 -0.68 -5.52; Si 0.01 1.84 -6.48; Si -3.76 -3.19 -4.61; Si 3.77 -3.21 -4.63; Si -5.63 -0.05 -3.79; Si -5.53 3.77 -1.16; Si -5.62 -2.57 -2.83; Si -3.76 3.72 4.32; Si 3.79 3.73 4.34; Si 0.01 -0.09 7.02; Si 1.90 3.04 6.04; Si -1.87 3.05 6.06; Co -1.86 -3.85 5.67; Co 1.89 -3.85 5.68; Co -5.63 2.41 3.65; Co 0.01 -2.56 -6.81; Si 0.02 -5.09 5.21; Co -3.75 3.70 -5.10; Co -3.74 5.59 2.94; Si -5.61 -1.97 4.36; Co 3.77 3.71 -5.15; Co 3.76 5.61 2.98; Si -3.74 -2.58 6.11; Si -1.87 -1.33 -7.27; Si 1.89 -1.33 -7.27; Si -5.62 4.46 2.65; Si 3.78 -2.60 6.13; Si -5.60 0.54 5.19; Si -1.87 4.97 -5.52; Si 1.89 4.97 -5.54; Si -1.87 -3.83 -6.39; Si -3.74 5.57 -3.74; Si 1.89 -3.83 -6.38; Si 3.77 5.56 -3.74; Si -5.62 2.45 -4.65; Si -3.75 1.84 -6.48; Co -1.87 1.17 7.40; Co 1.90 1.17 7.39; Si 3.77 1.84 -6.49; Co 0.02 4.29 6.50; Si -5.63 -5.06 -1.96; Si -3.74 -0.10 6.97; Si 3.77 -0.11 6.98; Si -5.62 -4.43 3.47; Si -3.74 -5.08 5.21; Co -3.75 -2.56 -6.81; Co 3.77 -2.57 -6.81; Si 0.01 2.42 7.84; Si 3.78 -5.07 5.23; Co -5.63 0.59 -6.00; Co -5.63 -4.46 -4.15; Si -1.87 1.15 -8.17; Si 1.89 1.15 -8.17; Si 0.01 4.31 -7.30; Co 0.01 -1.96 8.35; Co -3.76 4.29 6.50; Co 3.79 4.29 6.50; Si -1.87 -3.21 7.87; Si 1.89 -3.21 7.88; Si -5.62 3.04 6.01; Co -5.61 -3.85 5.68; Si -1.87 -0.69 8.75; Si 1.89 -0.69 8.75; Si -3.75 2.43 7.84; Si 3.78 2.42 7.84; Co 0.01 2.45 -8.78; Si -1.87 5.55 6.99; Si 1.90 5.55 7.00; Si 0.01 -1.98 -9.01; Si 0.00 -4.45 -8.13; Si -3.75 4.31 -7.30; Si -5.63 -1.33 -7.27; Si 3.77 4.32 -7.33; Si -5.63 4.97 -5.53; Si -5.63 -3.83 -6.38; Co -5.62 1.17 7.36; Co -3.74 -1.95 8.33; Co 3.77 -1.96 8.34; Co -1.87 -0.74 -9.53; Co 1.89 -0.74 -9.53; Co -1.87 5.58 -7.77; Co 1.88 5.58 -7.78; Si -1.87 3.71 -8.89; Si 1.89 3.71 -8.89; Si 0.01 0.41 -9.81; Co -3.75 2.45 -8.78; Co 3.77 2.45 -8.79; Si -3.75 -1.98 -9.01; Si -1.87 1.80 9.61; Si 1.89 1.80 9.61; Si 3.77 -1.98 -9.01; Si -5.63 1.15 -8.17; Si -3.75 -4.45 -8.13; Si 3.77 -4.45 -8.14; Si 0.01 4.95 8.71; Si -5.62 -3.21 7.87; Si -5.62 -0.68 8.74; Si 0.01 -3.83 9.69; Co 0.01 3.07 10.03; Si -3.75 0.41 -9.81; Si 3.77 0.41 -9.81; Si -5.62 5.56 7.01; Si 0.01 -1.33 10.53; Co -1.87 -5.07 9.21; Co 1.89 -5.07 9.22; Si -3.75 4.95 8.71; Si 3.77 4.95 8.72; Co 0.01 -3.85 -10.28; Si -3.75 -3.82 9.69; Si 3.77 -3.82 9.70; Co -5.63 -0.74 -9.53; Co -5.63 5.58 -7.77; Si -1.87 -2.68 -10.64; Si 1.89 -2.68 -10.64; Co -3.75 3.06 10.03; Co 3.77 3.06 10.03; Co -1.87 -0.06 10.99; Co 1.89 -0.06 10.99; Si -5.63 3.71 -8.89; Si -3.75 -1.33 10.52; Si 3.77 -1.33 10.53; Si -5.63 1.80 9.59; Si 0.01 1.18 11.35; Si -1.87 -5.18 -10.06; Si 1.89 -5.18 -10.06; Si -1.87 4.29 10.49; Si 1.89 4.29 10.49; Co -3.75 -3.85 -10.28; Co 3.77 -3.85 -10.28; Co 0.01 1.79 -11.48; Si -1.87 2.96 -11.12; Si 1.89 2.96 -11.12; Si -1.87 0.46 -11.70; Si 1.89 0.46 -11.70; Co -5.63 -5.07 9.22; Si -3.75 1.18 11.35; Si 3.77 1.18 11.35; Co -3.75 1.79 -11.48; Co 3.77 1.79 -11.48; Si -5.63 -2.68 -10.64; Co -5.63 -0.07 10.99; Si -1.87 -4.49 11.38; Si 1.89 -4.49 11.38; Si -1.87 -1.93 12.10; Si 1.89 -1.93 12.10; Co 0.01 -3.20 12.00; Si -5.63 -5.18 -10.06; Si -5.63 4.30 10.49; Si 0.01 3.66 12.22; Si -5.63 2.96 -11.12; Co -3.75 -3.20 11.99; Co 3.77 -3.20 12.00; Si -5.63 0.46 -11.70; Si 0.01 -5.23 -11.96; Si -3.75 3.66 12.22; Si 3.77 3.66 12.22; Co -1.87 4.90 -12.23; Co 1.89 4.90 -12.23; Si -5.63 -4.49 11.38; Si -5.63 -1.93 12.10; Si -3.75 -5.23 -11.96; Si 3.77 -5.23 -11.96; Co -5.63 4.90 -12.23"}, "notes_on_the_results": {"doubts": ["In a form that counts in the perfect crystal, the pushed Co atom lies 4.7 Å from the guest. So they're nearly two separate defects, which in our tests of CoSi2 gained nothing by parting further.", "In a form that counts at the boundary, the pushed Co atom lies 4.6 Å from the guest. So they're nearly two separate defects, which may gain more by parting further than was allowed."]}, "run_times": ["relaxations with the learned potential PET-MAD, which propose the guest's sites, 4 runs (96 to 252 atoms): 114 to 693 s each on 16 vCPUs (AMD EPYC, Intel Xeon).", "r²SCAN relaxation, 4 runs (96 to 97 atoms): 70 to 123 s each on 8 vCPUs (AMD EPYC).", "r²SCAN single point, with a search for lower electronic states, in the DFT code, 3 runs (96 to 97 atoms): 429 to 477 s each on 8 vCPUs (AMD EPYC).", "PBEsol stresses of the perfect crystal, for its lattice, in the DFT code (3 atoms): 6 s on 16 vCPUs (AMD EPYC).", "PBEsol single point, with a search for lower electronic states, in the DFT code, 2 runs (96 to 97 atoms): 167 to 176 s each on 8 vCPUs (AMD EPYC).", "RPBE stresses of the perfect crystal, for its lattice, in the DFT code (3 atoms): 6 s on 16 vCPUs (AMD EPYC).", "RPBE single point, with a search for lower electronic states, in the DFT code, 2 runs (96 to 97 atoms): 163 to 180 s each on 8 vCPUs (AMD EPYC).", "r²SCAN relaxation (252 atoms): 13 s on one H200.", "r²SCAN relaxation, 15 runs (252 to 253 atoms): 255 to 955 s each on 16 vCPUs (AMD EPYC, Intel Xeon, Intel Xeon 6975P-C).", "r²SCAN single point, with a search for lower electronic states, in the DFT code, 2 runs (252 atoms): 66 to 96 s each on one H200.", "r²SCAN relaxation, 17 runs (252 to 253 atoms): 15 to 30 s each on one H100.", "r²SCAN single point, with a search for lower electronic states, in the DFT code, 7 runs (253 atoms): 67 to 161 s each on one H100.", "r²SCAN single point, with a search for lower electronic states, in the DFT code (253 atoms): 1,313 s on 32 vCPUs (Intel Xeon).", "PBEsol single point, with a search for lower electronic states, in the DFT code, 3 runs (253 atoms): 41 to 53 s each on one H100.", "PBEsol single point, with a search for lower electronic states, in the DFT code, 2 runs (252 atoms): 31 to 41 s each on one H200.", "RPBE single point, with a search for lower electronic states, in the DFT code, 3 runs (253 atoms): 35 to 52 s each on one H100.", "RPBE single point, with a search for lower electronic states, in the DFT code, 2 runs (252 atoms): 40 to 48 s each on one H200."]}